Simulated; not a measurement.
{"material": "amorphous Ta₇₀Si₃₀ oxide", "family": "optical oxide films and glasses", "design": {"base": "Ta", "second": "Si", "second_percent": 30, "third": null, "third_percent": 0, "fourth": null, "fourth_percent": 0}, "nominal_atomic_percent": {"O": 70.15, "Si": 8.96, "Ta": 20.9}, "method": "The learned potential PET-MAD-S 1.6 cooled 6 melts of about 100 atoms (starting temperature 4300 to 4500 K) at 95 to 99 K/ps, with its pressure corrected to DFT's, to 45% of their starting temperature, and then to 300 K in a few ps. r²SCAN+rVV10 then relaxed each glass's atoms and volume at 0 K. Springs kept the hot anions from pairing. So fast a quench leaves more disorder than a real glass has, and the composition may really crystallise or unmix. VASP then calculated the cells in r²SCAN+rVV10 at one k-point, without spin. A cell counts as relaxed if no force is over 0.15 eV/Å. A learned potential proposes how the ions follow a strain or a field, and directions in which it slides are pinned. That can leave one cell's modulus a fifth too high. The moduli are Voigt's averages, an upper bound. Neighbours are counted within 1.32 times the cation's usual distance to its three nearest anions, and their means are over the cations. The mean bond length averages each kind of bond's median. The formation energy is from the elements' crystals and molecules, whose runs had their own cutoff and k-meshes, with no correction. The electrons' responses are plain r²SCAN's. The spectrum is of independent electrons on a finer mesh, with the empty bands raised by HSE06's shift. Tauc's line is fitted where α is 30,000 to 200,000 per cm, and no gap is given where it ends well below the cells' lowest transitions. The index is at 633 nm, from ε∞ in a finite field, with that spectrum's dispersion.", "check_against_measurements": {"summary": "Against measurements on dense films and bulk glasses of oxides and oxynitrides, this method's mean error, and its root-mean-square error in a change, were: density 1% low and 5% (45 cases); Young's modulus 18% low and 21% (29 cases); index 1% high and 3% (34 cases); dielectric constant κ 3% low and 37% (76 cases); Tauc gap 13% low and 23% (31 cases, and 1 with no value). Over amorphous materials of all sorts, they were 1% high and 2% for 50 bond lengths, and 1% high and 13% for 53 coordination numbers. No formation energy or thermal conductivity was compared.", "properties": {"density": {"bar": "met", "least_change_taken_as_resolved": "12%"}, "Young's modulus": {"bar": "missed, with an error in a change of 21% (23% among films), against a bar of 11% and 64% for predicting no change", "least_change_taken_as_resolved": "26%"}, "refractive index": {"bar": "missed, with an error in a change of 4.1% among films, against a bar of 3.5% and 19% for predicting no change", "least_change_taken_as_resolved": "7%"}, "dielectric constant κ": {"bar": "missed, with an error in a change of 37% (45% among films), against a bar of 15% and 90% for predicting no change", "least_change_taken_as_resolved": "57%"}, "Tauc gap": {"bar": "missed, with an error in a change of 23%, against a bar of 9% and 39% for predicting no change", "least_change_taken_as_resolved": "26%"}, "mean bond length": {"bar": "missed, with an error in a change of 2.7% among films, against a bar of 2% and 22% for predicting no change", "least_change_taken_as_resolved": "4%"}, "mean coordination number": {"bar": "missed, with an error in a change of 13% (15% among films), against a bar of 10% and 69% for predicting no change", "least_change_taken_as_resolved": "17%"}}}, "density_g_per_cm3": {"mean": 6.036, "standard_error": 0.04, "cells": 6}, "youngs_modulus_gpa": {"mean": 91.143, "standard_error": 3.435, "cells": 6}, "refractive_index": {"mean": 1.929, "standard_error": 0.004, "cells": 4}, "static_dielectric_constant": {"mean": 13.237, "standard_error": 0.457, "cells": 4}, "tauc_gap_ev": {"mean": 4.929, "standard_error": 0.022, "cells": 4}, "mean_coordination": {"mean": 5.139, "standard_error": 0.046, "cells": 6}, "mean_bond_length_angstrom": {"mean": 1.866, "standard_error": 0.004, "cells": 6}, "formation_energy_ev_per_atom": {"mean": -3.008, "standard_error": 0.006, "cells": 6}, "reuss_lower_bound_on_youngs_modulus_gpa": 79.418, "neighbours": {"O": {"Si": {"number": 0.513, "median_distance_angstrom": 1.621}, "Ta": {"number": 1.674, "median_distance_angstrom": 1.941}}, "Si": {"O": {"number": 4.019, "median_distance_angstrom": 1.621}}, "Ta": {"O": {"number": 5.619, "median_distance_angstrom": 1.941}}}, "spectrum": {"note": "Near and below the gap it includes the defect states that so fast a quench leaves.", "photon_energy_ev": [3.9, 4.4, 4.9, 5.4, 5.9, 6.4, 6.9, 7.4, 7.9], "epsilon_2": [0.0, 0.0, 0.033, 0.755, 2.517, 4.01, 4.457, 4.17, 3.591]}, "notes_on_the_results": {"remarks": ["HSE06's highest filled and lowest empty levels at Γ, which may be a defect's, lie 4.94, 4.98, 4.91, 4.89 eV apart in the cells. It puts the six levels on each side of the gap 1.08 eV further apart, on average, than r²SCAN does.", "Tauc's line is fitted to the cells' mean r²SCAN spectrum of independent electrons, raised by that much, where α is 30,000 to 200,000 cm⁻¹. α first reaches 10,000 cm⁻¹ at 5.05 eV and 100,000 cm⁻¹ at 5.45 eV.", "The cells' own indices are 1.942, 1.922, 1.925, 1.926, and those cells' mean density is 5.997 g/cm³."]}, "run_times": ["melt and quench on the learned potential PET-MAD-S 1.6 (with VASP's single points, to correct its pressure), 6 runs (97 to 104 atoms): 3,472 to 9,896 s each on 4 vCPUs (AMD EPYC, Intel Xeon).", "r²SCAN+rVV10 relaxation in VASP, 6 runs (97 to 104 atoms): 358 to 1,567 s each on 16 vCPUs (AMD EPYC, Intel Xeon).", "r²SCAN response to a field in VASP, 4 runs (97 to 104 atoms): 1,051 to 2,190 s each on 16 vCPUs (AMD EPYC, Intel Xeon).", "r²SCAN+rVV10 force constants in VASP, 4 runs (97 to 104 atoms): 656 to 841 s each on 16 vCPUs (AMD EPYC, Intel Xeon).", "r²SCAN+rVV10 elastic constants in VASP, 6 runs (97 to 104 atoms): 760 to 1,418 s each on 16 vCPUs (AMD EPYC, Intel Xeon).", "HSE06 levels in VASP, 4 runs (97 to 104 atoms): 183 to 288 s each on 16 vCPUs (AMD EPYC, Intel Xeon).", "r²SCAN optical spectrum in VASP, 4 runs (97 to 104 atoms): 427 to 1,349 s each on 16 vCPUs (AMD EPYC, Intel Xeon)."]}